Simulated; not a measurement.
{"formula": "Au3VTe4", "space_group": "P-43m", "property": "refractive index and optical absorption", "method": {"name": "r²SCAN+rVV10 by independent particles, moved to HSE06's gap, without excitons, local fields, phonons or spin–orbit coupling", "program": "dft", "known_error": "In our tests on 54 crystals with direct gaps over 1.2 eV, it missed the refractive index measured below the gap by 3% on average, while Abbe numbers were about a quarter too high, and absorption near the edge was often only half the measured."}, "notes": ["If p, d or f levels of Au and Te form a band edge, spin–orbit coupling mixes them, which can brighten a weak or forbidden transition, though not one that parity forbids.", "Coordinates of k are in the reciprocal axes of the conventional cell.", "The remaining notes are on the crystal's structure and ground state.", "Without spin–orbit coupling, a narrow gap in r²SCAN+rVV10 of a compound of Sb, Te, Hg or Tl can be too wide as well as too narrow."], "caution": "Some of these results are doubtful; see the notes after them.", "values": {"refractive_index_at_long_wavelengths": 3.53, "electronic_permittivity": 12.4, "refractive_index_at_589_nm": 3.38, "abbe_number": null, "onset_of_direct_absorption_at_1_per_μm_eV": 1.48, "onset_above_band_gap_eV": 0.57, "onset_of_direct_absorption_at_10_per_μm_eV": 1.66, "direct_absorption_at_589_nm_per_μm": 43, "efficiency_of_an_ideal_solar_cell_0.5_μm_thick_by_direct_absorption_percent": 17.9}, "structure": {"cell": {"a": 6.176}, "sites": [["Au", "3c", 0, 0.5, 0.5], ["V", "1b", 0.5, 0.5, 0.5], ["Te", "4e", 0.2516, 0.2516, 0.2516]], "relaxed_in": "r²SCAN+rVV10", "starting_structure": "a guess, made by putting other elements into another crystal's structure, and relaxing or resizing it with learned potentials"}, "ground_state": {"method": "r²SCAN+rVV10", "program": "dft", "energy_above_hull_meV_per_atom": 104, "magnetic_order": "none"}, "notes_on_the_results": {"notes": ["Every transition is moved up by 0.37 eV, which makes the least direct gap 1.23 eV, as in HSE06. The band gap in HSE06 is 0.91 eV, and without phonons nothing is absorbed between the two.", "The transition across r²SCAN+rVV10's least direct gap, at a point near k = (0.5, 0.5, 0.2), is forbidden or nearly so: its Kane energy 2|p|²/m is under 0.01 eV. The first transition at that point whose mean Kane energy is 1 eV or more lies 1.74 eV higher.", "Up to 8 eV, the mean ε₂, smoothed by 0.1 eV, has peaks of 22 at 1.9 eV, 13 at 3.8 eV, 6.9 at 5.7 eV and 8.3 at 7.3 eV.", "Light of 589 nm lies above the direct gap, so the index there is the real part of a complex one, which we haven't tested and which can change fast with the wavelength. The index doesn't rise from 656 nm to 486, where it is 4.86 and 1.94, so it has no Abbe number.", "Sunlight (AM1.5G) offers 52.1 mA/cm² above the band gap of 0.91 eV, of which a film 500 nm thick on a mirror, with no reflection at its front, absorbs 31.7 by direct transitions. With only the radiative loss of a perfect absorber with that gap, a film's efficiency would be 17.9%. With so indirect a gap a real film also absorbs with a phonon's help, as silicon does, and could be far more efficient.", "Spin–orbit coupling, which is left out, narrows the band gap by 0.10 eV, but hardly changes the least direct one.", "The onsets share the error of HSE06's gap. In our tests on 27 semiconductors to which it gave under 1 eV, HSE06 missed the measured gap by 0.2 eV on average."]}, "run_times": {"this_property": ["HSE06 single point with band energies (8 atoms, 54 k-points, bands at 7 k-points): 26 s on 16 vCPUs (AMD EPYC).", "HSE06 single point (8 atoms, 54 k-points): 15 s on 16 vCPUs (AMD EPYC).", "r²SCAN+rVV10 single point with independent-particle optics (8 atoms, 128 k-points, 114 bands, k·p interpolation between the k-points): 42 s on 4 vCPUs (AMD EPYC).", "r²SCAN+rVV10 single point with independent-particle optics (8 atoms, 128 k-points, 1 k-point for the optics, 19 empty bands): 24 s on 4 vCPUs (AMD EPYC).", "Together these used 15 vCPU-minutes."]}}